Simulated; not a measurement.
{"formula": "Zr10In3Sb3", "space_group": "P-62m", "property": "Mössbauer parameters", "of": {"nucleus": "121Sb"}, "method": {"name": "r²SCAN", "program": "dft", "known_error": "In our tests its isomer shifts missed 16 measured ones by 0.5 mm/s on average, and its quadrupole couplings missed 83 measured ones of various elements, three of them Sb's, by 10% in the median."}, "notes": ["The parameters are for atoms at rest. Velocities are for the γ ray of 37.13 keV. The coupling is eQVzz, for the ground level's tabulated quadrupole moment Q of −543 mb (Stone, IAEA, INDC(NDS)-0833, 2021).", "The isomer shift is against InSb, from the density at the nucleus by a straight line that is fitted to the measured shifts of 16 sites. In our tests that line put InSb itself at +0.47 mm/s, and not at zero. How well it ranks similar crystals hasn't been tested.", "Spin–orbit coupling is left out, which can move the gradients at and beside In and Sb. In our tests it moved some heavy elements' by next to nothing, and Bi's in Bi₂Se₃ by over half.", "Where the asymmetry is near 1, the signs and Vzz's axis say little."], "values": {"sites": {"Sb": {"isomer_shift_mm_per_s": 2.11, "quadrupole_coupling_mm_per_s": 4.23, "Vzz_1e21_V_per_m2": -9.65, "asymmetry": 0.93, "Vzz_axis": "at right angles to c"}}}, "structure": {"cell": {"a": 8.512, "c": 5.782}, "sites": [["Zr", "3f", 0.2483, 0, 0], ["Zr", "3g", 0.753, 0, 0.5], ["Zr", "4h", "1/3", "2/3", 0.2494], ["In", "3f", 0.6093, 0, 0], ["Sb", "3g", 0.3917, 0, 0.5]], "relaxed_in": "r²SCAN", "starting_structure": "a calculated one, made by putting other elements into a structure from the Materials Project or the Crystallography Open Database and relaxing it with the learned potential PET-OMat"}, "ground_state": {"method": "r²SCAN", "program": "dft", "energy_above_hull_meV_per_atom": 4, "magnetic_order": "none"}, "notes_on_the_results": {"notes": ["By Löwdin's projections, Sb's valence shell holds 1.45 s and 3.66 p electrons, of which the p orbital along the axis of Vzz holds 1.26 electrons, and the two across it 1.20 each on average. These counts move charge from anions to cations, so they compare only between sites with like neighbours, and to about 0.03 electron. In our tests an imbalance of under 0.2 electron followed the gradient poorly. In a few test crystals an s electron was worth about −19 mm/s of shift, and a p electron +1."]}, "run_times": {"this_property": ["r²SCAN single point with electric field gradients (16 atoms, 704 k-points): 22 s on 16 vCPUs (AMD EPYC).", "r²SCAN single point with electric field gradients (16 atoms, 324 k-points): 46 s on 4 vCPUs (AMD EPYC).", "r²SCAN single point (16 atoms, 324 k-points): 87 s on 4 vCPUs (AMD EPYC).", "Together these used 15 vCPU-minutes."]}}